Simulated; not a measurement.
{"formula": "Sc4Ag3In", "space_group": "R-3m", "property": "orbital make-up of the electronic states", "method": {"name": "r²SCAN, with Löwdin's projections of the states", "program": "our DFT code", "known_error": "In our tests on 61 crystals, our DFT code and VASP agreed within 0.05 eV on a centre and 1 point on a share nine times in ten, but another choice of orbitals often changes a share by 10 to 60% of itself, and typically moves a centre by 0.1 eV, or by 0.3 for an early metal's d and 0.7 for a metal's p."}, "notes": ["Our DFT code projects the states on free atoms' orbitals, made orthogonal by Löwdin's method, and our own script averages over energy, so counts and shares are approximate.", "A shell's centre is the mean energy of the middle 80% of its filled states, over all its element's atoms, and its marks are the means around their 10% and 90% points. Its count includes its share of the bonds, so a formally empty shell has one too.", "Energies are from the Fermi level, and states are counted down to −12 eV, or −17 for Sc 3d, In 5s and In 5p. A shell may have gaps between its marks, so its centre is a mean and needn't be a level. Weight in a distant band can pull a mark far out, and the centre too.", "Densities of states are of both spins, and are converged to about 5%, except beside narrow peaks and in dips. Those at the Fermi level are averaged over about 0.1 eV, so beside a steep edge they take in its tail.", "The rest of the states lies in shells that aren't named, such as most elements' outer s, or in no orbital, as between the atoms. Most metals' empty p shells aren't projected on, so their neighbours' counts and shares take in part of that weight.", "The d shell of Sc is wide enough to take in part of the neighbours' states, so its weight in the filled states and at the Fermi level can be too high.", "These states are calculated without spin–orbit coupling, which would split In 5p."], "values": {"filled_shells": {"Sc 3d": {"electrons_per_atom": 1.8, "centre_eV": -1.72, "lower_mark_eV": -5.2, "upper_mark_eV": -0.2}, "Ag 4d": {"electrons_per_atom": 9.7, "centre_eV": -5.3, "lower_mark_eV": -5.7, "upper_mark_eV": -4.7}, "In 5s": {"electrons_per_atom": 1.3, "centre_eV": -6.02, "lower_mark_eV": -7.4, "upper_mark_eV": -3.0}, "In 5p": {"electrons_per_atom": 3.0, "centre_eV": -2.23, "lower_mark_eV": -5.0, "upper_mark_eV": -0.7}}, "states_at_the_fermi_level_per_eV_per_atom": 0.76, "mean_states_per_eV_per_atom_in_ranges_from_the_fermi_level": {"−1.5 to 0 eV": 0.63, "−0.3 to 0 eV": 0.74, "0 to 0.3 eV": 0.86, "0 to 1.5 eV": 1.11}, "shares_at_the_fermi_level_percent": {"Sc 3d": 69, "In 5p": 6, "Ag 4d": 4, "the rest": 21}, "states_at_the_fermi_level_per_eV_per_atom_of_its_element": {"Sc 3d": 1.04, "Ag 4d": 0.08, "In 5s": 0.017, "In 5p": 0.38}}, "structure": {"cell": {"a": 4.883, "c": 23.906}, "sites": [["Sc", "6c", 0, 0, 0.1213], ["Sc", "6c", 0, 0, 0.3718], ["Ag", "3a", 0, 0, 0], ["Ag", "6c", 0, 0, 0.2477], ["In", "3b", 0, 0, 0.5]], "relaxed_in": "r²SCAN", "starting_structure": "a calculated one from the Alexandria database"}, "ground_state": {"method": "r²SCAN", "program": "our DFT code", "energy_above_hull_meV_per_atom": 14, "magnetic_order": "none"}, "notes_on_the_results": {"notes": ["Within 1.5 eV of the Fermi level the density of states, per eV and atom and averaged over about 0.1 eV, is highest (1.75) at +0.40 eV. It stays above half of that from +0.18 to +0.58 eV. Within 1.5 eV of the Fermi level it is lowest (0.26) at +0.70 eV."]}, "run_times": {"this_property": ["Our DFT code, r²SCAN single point with density of states (8 atoms, 9×9×9 k-mesh, 16×16×16 k-mesh for the density of states): 27 s on 16 vCPUs (AMD EPYC)."]}}